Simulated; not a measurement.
{"formula": "K3Ce2NpN6", "space_group": "C2/m", "property": "electric field gradients and quadrupole couplings", "method": {"name": "r²SCAN", "program": "dft", "known_error": "In our tests on 74 crystals, 83 quadrupole couplings of various elements lay typically 10% from the measured ones, and within 25% four times in five, though small ones can be far off."}, "notes": ["The gradients are for atoms at rest. Vzz is the tensor's principal value of largest size. A coupling is the size of eQVzz/h, for the isotope's tabulated quadrupole moment Q (Stone, IAEA, INDC(NDS)-0833, 2021). A site's number counts its element's sites in the structure's order. The gradients are calculated with harder PAW data than usual, which can change the gradients at elements other than Np by about a tenth.", "Spin–orbit coupling is left out, which can move the gradients at and beside Ce and Np. In our tests it moved some heavy elements' by next to nothing, and Bi's in Bi₂Se₃ by over half.", "The remaining notes are on the crystal's structure and ground state.", "With spin–orbit coupling a gap in r²SCAN is usually too narrow, so it needn't be nearer the real one than the gap without."], "structure": {"cell": {"a": 6.161, "b": 10.674, "c": 6.671, "beta": 107.95}, "sites": [["K", "2a", 0, 0, 0], ["K", "4g", 0, 0.3347, 0], ["Ce", "4h", 0, 0.1667, 0.5], ["Np", "2d", 0, 0.5, 0.5], ["N", "4i", 0.2516, 0, 0.6633], ["N", "8j", 0.2061, 0.3484, 0.664]], "relaxed_in": "r²SCAN", "starting_structure": "a calculated one from the Alexandria database"}, "values": {"sites": {"K1": {"Vzz_1e21_V_per_m2": -4.98, "asymmetry": 0.12, "isotope": "39K", "quadrupole_coupling_size_MHz": 7.25, "highest_NQR_line_MHz": 3.64}, "K2": {"Vzz_1e21_V_per_m2": -4.58, "asymmetry": 0.02, "isotope": "39K", "quadrupole_coupling_size_MHz": 6.68, "highest_NQR_line_MHz": 3.34}, "Ce": {"Vzz_1e21_V_per_m2": 32.3, "asymmetry": 0.01}, "Np": {"Vzz_1e21_V_per_m2": 67.7, "asymmetry": 0.01, "Vzz_axis": "at 61° to its shortest bond (to N)"}, "N1": {"Vzz_1e21_V_per_m2": 1.2, "asymmetry": 0.55, "isotope": "14N", "quadrupole_coupling_size_MHz": 0.592, "highest_NQR_line_MHz": 0.526}, "N2": {"Vzz_1e21_V_per_m2": 1.23, "asymmetry": 0.54, "isotope": "14N", "quadrupole_coupling_size_MHz": 0.608, "highest_NQR_line_MHz": 0.539}}}, "ground_state": {"method": "r²SCAN", "program": "dft", "energy_above_hull_meV_per_atom": 23, "magnetic_order": "none"}, "notes_on_the_results": {"notes": ["The remaining notes are on the crystal's structure and ground state.", "At its size, the gap in r²SCAN is typically 20 to 40% too narrow, by our tests, and can be under half the real one."]}, "run_times": {"this_property": ["r²SCAN single point with electric field gradients (12 atoms, 192 k-points, 800 eV cutoff): 2.5 min on 4 vCPUs (Intel Xeon)."]}}